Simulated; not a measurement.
{"formula": "PtTeSe4", "space_group": "C2/m", "property": "point defect", "of": {"defect": "Nb on Te's site"}, "method": {"name": "HSE06 supercell at one k-point, with the atoms held where r²SCAN+rVV10 left them after a search in PBEsol, and corrected for its size", "program": "VASP 6.6.1, with our DFT code for the band gap and the permittivities, and pydefect 0.10.1 for the correction"}, "notes": ["VASP then ran HSE06 on three of the defect's structures and on the perfect cell, with the atoms held. Those are the states that were stable in r²SCAN or might become so, with any other spin that lay lowest in PBEsol but that neither of the two could hold, and the hybrid hasn't tested any other charge. The valence-band top is the perfect cell's highest level, moved by r²SCAN's step from its k-point to the true top, and the gap of 0.4 eV is HSE06's by our DFT code. These values leave out spin–orbit coupling, which widens the ground state's gap by 0.02 eV.", "Where Nb has a partly filled d or f shell, its levels are less sure, since its structures and spins come from semilocal functionals, and a hybrid too can misplace such a shell.", "Each charge's spin was chosen at a k-point that splits degenerate levels, and in PBEsol unless another came close there, so a higher one may be the true one. Only the nearest neighbours are listed, so longer bonds may be left out.", "The remaining notes are on the crystal's structure and ground state.", "Without spin–orbit coupling, a narrow gap in r²SCAN+rVV10 of a compound of Sb, Te, Hg or Tl can be too wide as well as too narrow."], "caution": "Some of these results are doubtful; see the notes after them.", "values": {"host_band_gap_eV": 0.43, "stable_charges": [1, -1], "further_charges_may_be_stable": true, "transition_levels": [{"charges": "+1/-1", "above_valence_band_eV": 0.35, "below_conduction_band_eV": 0.07}]}, "structure": {"cell": {"a": 12.075, "b": 3.797, "c": 6.588, "beta": 101.02}, "sites": [["Pt", "2a", 0, 0, 0], ["Te", "2d", 0, 0.5, 0.5], ["Se", "4i", 0.1329, 0, 0.3474], ["Se", "4i", 0.3791, 0, 0.0923]], "relaxed_in": "r²SCAN+rVV10", "starting_structure": "a calculated one from the Open Quantum Materials Database"}, "ground_state": {"method": "r²SCAN+rVV10", "program": "our DFT code", "energy_above_hull_meV_per_atom": 63, "magnetic_order": "none"}, "notes_on_the_results": {"notes": ["Charges from +1 to −1 were calculated, in a supercell of 48 atoms whose images lie 10.1 Å apart. There, at one mean-value k-point, away from Γ, VASP relaxed 13 defect structures with PBEsol, and then, with r²SCAN+rVV10, the best at each charge that the defect held. A relaxation stops, often at its first step in the second functional, once it is predicted to gain under 4 meV more in the first or 8 meV in the second, and that gain is counted. One that runs out of steps may have up to 50 meV left. The size correction (after Kumagai and Oba) uses a static permittivity of 13 to 63 by axis, from our DFT code's perturbation theory with r²SCAN. That functional gives this crystal a direct gap of only 0.40 eV, so the permittivity is a rough one, from a coarse k-mesh that avoids the points of high symmetry.", "As the Fermi level rises through the gap, the defect's charge goes from +1 to −1. (+1/−1) lies 0.35 eV above the valence-band top and 0.07 eV below the conduction-band bottom. It takes more than one electron at once, but there the charge 0 lies 0.05 eV higher, so near that a negative U isn't shown.", "Counting from the valence-band top, the study from r²SCAN+rVV10's energies, in the same gap, has (+1/−1) at 0.27 eV.", "At a charge of +1, it has 6 Se at 2.50 to 2.86 Å, where Te had 6 Se at 2.80 Å, and lies 0.5 Å off the site. At a charge of −1, with two unpaired electrons and 62% of the atoms' spin on one Nb, it has 6 Se at 2.63 to 2.67 Å, where Te had 6 Se at 2.80 Å.", "The level (+1/−1) lies so near the conduction-band bottom that the charge −1 may not be stable.", "The remaining notes are on the crystal's structure and ground state.", "The crystal's relaxation began in space group P-1 with 6 atoms in the primitive cell, and ended within 0.03 Å of the higher symmetry of space group C2/m."], "on_the_method": {"known_error": "Twenty donors' levels were 0.13 eV from measured ones on average, but the eight deeper than 0.1 eV were 0.3 off and the worst 1.2."}}, "run_times": {"this_property": ["Our DFT code, r²SCAN single point, 2 runs (6 atoms): 6 s (72 k-points) and 15 s (288 k-points) on 4 vCPUs (AMD EPYC).", "Our DFT code, r²SCAN single point with band energies (6 atoms, 160 k-points, bands at 390 k-points): 10 s on 16 vCPUs (AMD EPYC).", "Our DFT code, r²SCAN single point with band energies, 2 runs (6 atoms, 160 k-points): 14 s (bands at 91 k-points) and 14 s (bands at 90 k-points) on 4 vCPUs (AMD EPYC).", "Our DFT code, HSE06 single point with band energies, 3 runs (6 atoms, 112 k-points): from 3.0 min (bands at 9 k-points) to 4.0 min (bands at 14 k-points) on 16 vCPUs (AMD EPYC), summing to 10 min.", "Our DFT code, HSE06 single point (6 atoms, 112 k-points): 87 s on 16 vCPUs (AMD EPYC).", "Our DFT code, r²SCAN single point with band energies (6 atoms, 128 k-points, bands at 4 k-points): 10 s on 4 vCPUs (AMD EPYC).", "Our DFT code, r²SCAN DFPT permittivity and Born charges with their ground state (6 atoms, 72 k-points): 91 s on 16 vCPUs (AMD EPYC).", "Our DFT code, r²SCAN DFPT Γ-point phonons with their ground state (6 atoms, 72 k-points): 4.5 min on 16 vCPUs (AMD EPYC).", "pydefect, finite-size charge corrections, 14 runs: 2 to 3 s each on 4 vCPUs, summing to 32 s.", "Its runs, timed or not, include those on the perfect crystal, and the semilocal search for the defect's structures."]}}